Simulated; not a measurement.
{"material": "amorphous SiO₂/largely crystalline HfO₂ with an oxide layer of 50% La and 50% Ta", "family": "dipole layers between amorphous silica and largely crystalline hafnia", "design": {"dopant": "La", "codopant": "Ta", "share": 50}, "added_cations_1e14_per_cm2": {"La": 3.63, "Ta": 3.63}, "method": "Learned potentials made this structure. NEP89 quenched the two films, and PET-MAD relaxed them, and then, with every mass set to 25 u, melted the middle of the stack at 5000 K, held it at 3200 K for 4.5 ps, cooled it to 1400 K in 9 ps and then to 100 K, and relaxed it. r²SCAN at 500 eV (PAW, Γ point, dipole correction) then relaxed it for up to 12 steps, towards 0.12 eV/Å. Atoms tagged 0 stayed where the potentials put them, and those tagged 2 moved as one body. The undoped stacks' and crystalline oxides' values were calculated beforehand in the DFT code, with the same PAW files. A threshold shift is the vacuum step of a blank, which is the same stack with a layer of HfO₂, less this stack's.", "check_against_measurements": "This method missed its check: for six elements, differences between mean shifts were 0.32 V off, where 0.25 was allowed and predicting no change gives 0.44. That supports a large change's direction, and not its size. The other quantities are unchecked.", "limits": "There is no silicon channel, gate metal or fixed charge, and the layer was put at the interface by hand. The potentials have no explicit long-range electrostatics. PET-MAD's energies favour large dipoles more than r²SCAN's do, so it probably exaggerates differences between layers. The slab's free faces can set its gap. The melt's height is fixed by an assumed volume for each oxide, which the added thickness mostly repeats.", "note": "This is one small glass. Its step scatters from glass to glass by 0.6 to 1.2 V, depending on the layer, so only the mean of many is a prediction. A state's shares are as the DFT code divides it among the atoms, and another division would give other shares.", "zero_of_the_shifts": "The blank only adds HfO₂ to HfO₂, which should shift nothing, yet its vacuum step lies 0.26 ± 0.05 V from that of the stack with no layer, for an unknown cause. So the zero of these shifts is unsure by about that much, and those from the blank were mostly more negative than the measured ones.", "threshold_shift_of_all_cells_V": {"mean": -0.384, "standard_error": 0.066, "cells": 128, "mean_from_the_stack_with_no_layer": -0.119}, "r2SCAN": {"vacuum_step_hafnia_less_silica_eV": -1.291, "slab_gap_eV": 4.076, "highest_filled_state_shares": {"O": 0.94, "Si": 0.02, "Hf": 0.0, "Ta": 0.0, "La": 0.03}, "lowest_empty_state_shares": {"O": 0.37, "Si": 0.01, "Hf": 0.17, "Ta": 0.44, "La": 0.01}, "threshold_shift_V": -0.137, "largest_force_left_eV_per_angstrom": 0.085, "dopants": {"La": {"effective_coordination_number": 6.52, "oxygen_bond_angstrom": 2.5, "share_of_its_oxygens_on_Si": 0.47, "share_of_its_oxygens_on_Hf": 0.32}, "Ta": {"effective_coordination_number": 5.0, "oxygen_bond_angstrom": 1.947, "share_of_its_oxygens_on_Si": 0.2, "share_of_its_oxygens_on_Hf": 0.55}}, "Si_O_Si_bridges": 43, "oxygens_on_one_Si": 10, "O_O_bonds": 0}, "structure_from_the_learned_potentials": {"cell_angstrom": [10.5, 10.5, 30.0], "elements": "O Si Si Si O O O Si O O O Si Si O Si O Si Si Si O Si O O Si O O O Si Si O O O O O Si O O Si O O Si O O O O Si O O Si O O O O Si O Si O O O Si Si O O Si O O O O O O O O O O O O O O O Hf O O O Hf O O O Hf O O Hf O Hf O O O O Hf O O O Hf O O Hf O O Hf Hf Hf O O O Hf O Hf O O O O O Hf Hf Hf Hf O O O Hf Hf O O Hf O O O Hf Hf Hf O Hf O O O Ta La O Ta O O O O Ta O O La O Ta La La O O O O O O O O", "tags": "001111000001101110010001101001100011101001111100110101001111100011011110122121111112121212212111211222211221211221212212121221111222122211212221111111111111111111111111", "positions_angstrom": [[3.377, 3.662, 6.127], [4.443, 4.417, 7.11], [7.135, 6.592, 9.308], [6.196, 4.828, 11.666], [7.71, 9.879, 11.641], [2.593, 0.775, 11.746], [4.053, 10.207, 8.575], [3.452, 9.07, 7.572], [10.32, 10.194, 5.94], [0.429, 7.787, 7.223], [9.6, 4.135, 7.438], [3.181, 9.847, 12.153], [4.901, 0.127, 9.858], [0.727, 4.237, 5.483], [7.303, 1.989, 16.052], [4.66, 1.701, 9.963], [0.736, 7.962, 11.476], [1.226, 7.245, 8.572], [0.24, 4.218, 8.557], [10.251, 4.662, 13.776], [5.361, 7.169, 7.055], [0.87, 9.965, 8.395], [9.397, 2.346, 5.449], [8.348, 8.325, 11.538], [0.568, 1.368, 10.325], [4.699, 8.564, 6.668], [7.748, 4.231, 11.62], [9.644, 3.925, 5.851], [10.428, 0.563, 9.07], [2.136, 8.671, 11.792], [9.096, 10.283, 9.519], [4.219, 6.012, 6.988], [7.773, 5.666, 8.082], [6.551, 6.678, 6.063], [1.711, 2.018, 11.316], [5.005, 3.839, 11.206], [9.94, 3.792, 9.992], [0.819, 9.331, 6.895], [5.932, 5.351, 13.138], [2.749, 7.837, 8.41], [1.814, 3.294, 6.329], [8.176, 7.591, 10.081], [1.327, 2.71, 12.736], [7.983, 1.914, 10.45], [7.597, 3.458, 15.475], [0.463, 6.162, 13.744], [6.019, 4.172, 6.718], [0.948, 5.666, 8.668], [7.795, 0.315, 10.299], [6.462, 10.452, 9.491], [9.992, 1.498, 7.817], [7.819, 7.575, 12.817], [1.41, 1.772, 5.919], [4.103, 3.195, 10.047], [2.364, 9.515, 6.444], [7.235, 5.285, 6.573], [9.854, 7.026, 14.57], [2.548, 3.131, 10.511], [0.589, 7.812, 9.905], [8.825, 3.154, 11.077], [10.496, 3.061, 13.582], [4.112, 3.984, 8.635], [5.928, 7.349, 8.583], [10.37, 1.303, 6.235], [1.877, 6.301, 14.43], [9.383, 2.559, 12.503], [1.483, 3.366, 7.927], [9.91, 8.795, 11.896], [4.514, 9.773, 11.204], [6.297, 5.863, 10.449], [0.594, 6.512, 12.165], [8.346, 4.826, 5.456], [3.662, 1.519, 18.732], [3.562, 5.323, 22.733], [0.061, 0.072, 22.73], [3.548, 9.507, 18.892], [7.061, 7.85, 22.543], [5.298, 3.933, 20.66], [3.833, 4.126, 18.588], [3.538, 8.105, 20.461], [5.356, 6.704, 20.892], [1.836, 1.392, 20.763], [1.812, 6.686, 20.831], [0.062, 3.849, 24.119], [8.687, 9.074, 16.934], [8.81, 2.555, 24.49], [8.888, 4.003, 20.616], [1.812, 1.186, 23.013], [8.545, 6.296, 17.057], [5.311, 7.808, 24.498], [3.562, 3.848, 24.116], [10.444, 1.298, 18.891], [5.314, 1.185, 23.013], [10.115, 3.76, 18.313], [0.093, 6.484, 18.95], [8.837, 1.524, 20.951], [3.56, 2.596, 22.529], [8.752, 10.41, 18.485], [5.23, 1.43, 20.831], [1.816, 4.995, 24.55], [3.562, 0.07, 22.727], [8.812, 6.441, 23.03], [1.811, 2.555, 24.484], [3.352, 1.296, 15.721], [2.006, 5.486, 18.985], [8.812, 10.252, 24.547], [0.063, 5.325, 22.737], [7.068, 8.126, 20.515], [0.061, 9.105, 24.125], [1.788, 0.071, 19.123], [3.64, 6.661, 19.068], [5.312, 2.554, 24.485], [0.054, 2.6, 22.532], [8.8, 5.328, 19.074], [5.312, 4.994, 24.548], [0.057, 7.988, 20.399], [0.053, 7.852, 22.544], [8.809, 7.809, 24.505], [5.608, 6.423, 17.256], [7.06, 2.598, 22.53], [7.067, 4.164, 18.863], [8.811, 1.188, 23.015], [7.129, 2.738, 20.402], [5.314, 6.437, 23.026], [7.063, 3.847, 24.118], [1.764, 9.2, 20.665], [5.343, 9.264, 20.698], [1.896, 3.068, 17.147], [5.283, 0.149, 19.219], [3.562, 9.103, 24.122], [7.064, 5.323, 22.735], [1.813, 10.25, 24.544], [10.456, 2.717, 20.4], [5.311, 10.25, 24.545], [1.809, 7.809, 24.497], [8.814, 4.996, 24.551], [5.406, 5.436, 19.212], [3.581, 2.838, 20.355], [7.062, 9.103, 24.124], [1.751, 3.878, 20.252], [1.812, 6.438, 23.027], [7.063, 0.07, 22.73], [3.56, 7.848, 22.542], [8.865, 6.711, 20.89], [0.217, 2.307, 17.032], [3.746, 6.382, 15.664], [1.224, 0.58, 16.987], [2.217, 10.204, 15.329], [0.009, 2.446, 15.089], [7.184, 6.706, 19.113], [7.127, 1.089, 19.141], [5.811, 2.009, 16.905], [7.147, 7.61, 17.17], [8.746, 9.228, 20.222], [6.655, 9.147, 18.455], [7.765, 5.529, 14.458], [2.602, 8.694, 16.268], [3.944, 2.68, 16.84], [0.347, 7.639, 16.66], [8.469, 9.485, 14.376], [4.189, 4.099, 15.772], [1.934, 6.0, 17.09], [7.274, 0.749, 15.009], [3.326, 9.816, 13.759], [0.506, 9.788, 14.765], [6.857, 7.808, 15.361], [8.67, 1.531, 17.025], [0.242, 9.219, 18.676]]}, "structure_after_r2SCAN": {"cell_angstrom": [10.5, 10.5, 30.0], "elements": "O Si Si Si O O O Si O O O Si Si O Si O Si Si Si O Si O O Si O O O Si Si O O O O O Si O O Si O O Si O O O O Si O O Si O O O O Si O Si O O O Si Si O O Si O O O O O O O O O O O O O O O Hf O O O Hf O O O Hf O O Hf O Hf O O O O Hf O O O Hf O O Hf O O Hf Hf Hf O O O Hf O Hf O O O O O Hf Hf Hf Hf O O O Hf Hf O O Hf O O O Hf Hf Hf O Hf O O O Ta La O Ta O O O O Ta O O La O Ta La La O O O O O O O O", "tags": "001111000001101110010001101001100011101001111100110101001111100011011110122121111112121212212111211222211221211221212212121221111222122211212221111111111111111111111111", "positions_angstrom": [[3.377, 3.662, 6.127], [4.443, 4.417, 7.11], [7.16, 6.602, 9.296], [6.271, 4.828, 11.714], [7.786, 9.759, 11.621], [2.679, 0.54, 11.432], [4.053, 10.207, 8.575], [3.452, 9.07, 7.572], [10.32, 10.194, 5.94], [0.429, 7.787, 7.223], [9.6, 4.135, 7.438], [3.375, 9.702, 11.966], [5.017, 0.123, 9.771], [0.727, 4.237, 5.483], [7.889, 1.788, 15.957], [4.814, 1.704, 9.93], [0.874, 7.896, 11.44], [1.226, 7.245, 8.572], [0.24, 4.218, 8.557], [10.69, 4.526, 13.728], [5.361, 7.169, 7.055], [0.87, 9.965, 8.395], [9.397, 2.346, 5.449], [8.481, 8.246, 11.476], [0.579, 1.387, 10.297], [4.699, 8.564, 6.668], [7.814, 4.175, 11.728], [9.644, 3.925, 5.851], [10.428, 0.563, 9.07], [2.337, 8.488, 11.722], [9.145, 10.25, 9.541], [4.219, 6.012, 6.988], [7.773, 5.666, 8.082], [6.551, 6.678, 6.063], [1.845, 1.865, 11.212], [5.077, 3.862, 11.201], [9.943, 3.792, 9.993], [0.819, 9.331, 6.895], [6.014, 5.327, 13.213], [2.749, 7.837, 8.41], [1.814, 3.294, 6.329], [8.255, 7.597, 9.99], [1.567, 2.431, 12.696], [8.053, 1.854, 10.568], [8.149, 3.261, 15.356], [0.83, 6.041, 13.62], [6.019, 4.172, 6.718], [0.948, 5.666, 8.668], [7.851, 0.262, 10.331], [6.575, 10.463, 9.408], [9.992, 1.498, 7.817], [8.068, 7.358, 12.705], [1.41, 1.772, 5.919], [4.201, 3.181, 10.036], [2.364, 9.515, 6.444], [7.235, 5.285, 6.573], [10.204, 6.87, 14.454], [2.653, 3.044, 10.484], [0.592, 7.836, 9.886], [8.906, 3.12, 11.124], [10.795, 2.919, 13.542], [4.112, 3.984, 8.635], [5.928, 7.349, 8.583], [10.37, 1.303, 6.235], [2.252, 6.246, 14.274], [9.582, 2.573, 12.514], [1.483, 3.366, 7.927], [10.055, 8.735, 11.908], [4.721, 9.667, 11.062], [6.417, 5.87, 10.503], [0.802, 6.401, 12.042], [8.346, 4.826, 5.456], [4.237, 1.168, 18.57], [4.194, 5.002, 22.542], [0.693, -0.249, 22.539], [4.147, 9.148, 18.726], [7.692, 7.53, 22.352], [5.922, 3.614, 20.471], [4.472, 3.765, 18.392], [4.152, 7.753, 20.276], [5.974, 6.388, 20.703], [2.466, 1.073, 20.606], [2.428, 6.365, 20.636], [0.694, 3.528, 23.928], [9.233, 8.795, 16.848], [9.442, 2.234, 24.299], [9.496, 3.687, 20.475], [2.443, 0.865, 22.822], [9.144, 6.006, 16.908], [5.942, 7.487, 24.308], [4.194, 3.527, 23.925], [11.081, 1.008, 18.75], [5.945, 0.864, 22.822], [10.74, 3.48, 18.212], [0.725, 6.172, 18.754], [9.471, 1.188, 20.744], [4.192, 2.276, 22.338], [9.425, 10.158, 18.367], [5.845, 1.115, 20.649], [2.447, 4.675, 24.359], [4.193, -0.251, 22.536], [9.443, 6.12, 22.839], [2.442, 2.234, 24.293], [3.924, 0.991, 15.626], [2.613, 5.136, 18.75], [9.444, 9.931, 24.356], [0.694, 5.004, 22.546], [7.642, 7.816, 20.33], [0.692, 8.784, 23.934], [2.427, -0.248, 18.986], [4.258, 6.288, 18.9], [5.943, 2.233, 24.294], [0.686, 2.28, 22.341], [9.415, 5.028, 18.934], [5.944, 4.674, 24.358], [0.684, 7.667, 20.206], [0.684, 7.531, 22.353], [9.44, 7.488, 24.314], [6.208, 6.023, 17.031], [7.692, 2.278, 22.339], [7.713, 3.826, 18.687], [9.443, 0.867, 22.824], [7.745, 2.404, 20.209], [5.945, 6.116, 22.836], [7.695, 3.526, 23.927], [2.384, 8.885, 20.509], [5.934, 8.961, 20.57], [2.483, 2.824, 17.043], [5.868, -0.194, 19.055], [4.193, 8.783, 23.931], [7.695, 5.003, 22.544], [2.444, 9.93, 24.353], [11.083, 2.438, 20.246], [5.942, 9.929, 24.354], [2.44, 7.488, 24.306], [9.445, 4.676, 24.36], [6.025, 5.096, 19.01], [4.204, 2.509, 20.177], [7.693, 8.782, 23.934], [2.39, 3.56, 20.079], [2.443, 6.117, 22.836], [7.694, -0.251, 22.539], [4.191, 7.527, 22.351], [9.495, 6.387, 20.696], [0.805, 2.049, 16.913], [4.329, 6.067, 15.321], [1.758, 0.327, 16.816], [2.724, 9.95, 15.202], [0.432, 2.283, 15.023], [7.771, 6.359, 18.951], [7.723, 0.71, 18.985], [6.406, 1.801, 16.8], [7.72, 7.292, 17.051], [9.339, 8.884, 20.013], [7.111, 8.738, 18.31], [8.154, 5.312, 14.312], [3.211, 8.423, 16.052], [4.533, 2.408, 16.687], [0.947, 7.335, 16.478], [8.96, 9.219, 14.34], [4.696, 3.788, 15.542], [2.581, 5.699, 16.876], [7.856, 0.569, 14.904], [3.685, 9.746, 13.532], [0.997, 9.478, 14.693], [7.344, 7.557, 15.266], [9.239, 1.324, 16.942], [0.881, 8.92, 18.504]]}, "run_times": ["melt and quench of 2 cells with the learned potential PET-MAD, 64 runs (168 atoms): 2,310 to 6,753 s each on 4 vCPUs (AMD EPYC, Intel Xeon).", "r²SCAN relaxation, 128 runs (168 atoms): 128 to 709 s each on 16 vCPUs (AMD EPYC, Intel Xeon).", "HSE06 single point, 4 runs (168 atoms): 451 to 754 s each on 16 vCPUs (AMD EPYC)."]}